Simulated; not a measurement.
{"formula": "NiCu2Al3", "space_group": "P4/mmm", "property": "electric field gradients and quadrupole couplings", "method": {"name": "r²SCAN", "program": "our DFT code", "known_error": "In our tests on 74 crystals, 83 quadrupole couplings of various elements lay typically 10% from the measured ones, and within 25% four times in five, though small ones can be far off."}, "notes": ["The gradients are for atoms at rest. Vzz is the tensor's principal value of largest size. A coupling is the size of eQVzz/h, for the isotope's tabulated quadrupole moment Q (Stone, IAEA, INDC(NDS)-0833, 2021). A site's number counts its element's sites in the structure's order.", "The gradient at Ni is less sure than the known error says. In our repeats of gradients over 0.3 × 10²¹ V/m² that passed our other checks, our DFT code's and VASP's sizes differed by over a quarter at 17 of 48 sites of Ni and 12 of 44 of Ir, against 4% of all others."], "caution": "Some of these results are doubtful; see the notes after them.", "values": {"sites": {"Ni": {"Vzz_1e21_V_per_m2": 0.5, "asymmetry": 0.0, "isotope": "61Ni", "quadrupole_coupling_size_MHz": 1.97, "highest_NQR_line_MHz": 0.987}, "Cu": {"Vzz_1e21_V_per_m2": -0.57, "asymmetry": 0.0, "Vzz_axis": "along c", "isotope": "63Cu", "quadrupole_coupling_size_MHz": 3.03, "highest_NQR_line_MHz": 1.52}, "Al1": {"Vzz_1e21_V_per_m2": -0.2, "asymmetry": 0.0, "isotope": "27Al", "quadrupole_coupling_size_MHz": 0.698, "highest_NQR_line_MHz": 0.209}, "Al2": {"Vzz_1e21_V_per_m2": 0.26, "asymmetry": 0.0, "isotope": "27Al", "quadrupole_coupling_size_MHz": 0.93, "highest_NQR_line_MHz": 0.279}}}, "structure": {"cell": {"a": 2.922, "c": 8.767}, "sites": [["Ni", "1a", 0, 0, 0], ["Cu", "2g", 0, 0, 0.3303], ["Al", "1d", 0.5, 0.5, 0.5], ["Al", "2h", 0.5, 0.5, 0.1569]], "relaxed_in": "r²SCAN", "starting_structure": "a calculated one from the Alexandria database"}, "ground_state": {"method": "r²SCAN", "program": "our DFT code", "energy_above_hull_meV_per_atom": 38, "magnetic_order": "none"}, "notes_on_the_results": {"notes": ["At Cu, a coarser mesh of k-points changes the gradient by 7%.", "By Löwdin's projections, Cu's d orbitals hold 9.71 electrons, and dxy + dx²−y² − (dxz + dyz)/2 − dz² is 0.00, with z along the axis of Vzz. These counts move charge from anions to cations, so they compare only between sites with like neighbours, and to about 0.03 electron. A positive imbalance makes Vzz more positive, but uneven p orbitals, which aren't counted, often outweigh it.", "At Ni, Al1 and Al2, a coarser mesh of k-points may change the gradient by up to a quarter, or by 0.04 × 10²¹ V/m² where it is small."]}, "run_times": {"this_property": ["Our DFT code, r²SCAN single point with electric field gradients (6 atoms, 5,292 k-points): 24 s on 16 vCPUs (Intel Xeon).", "Our DFT code, r²SCAN single point with electric field gradients (6 atoms, 2,420 k-points): 27 s on 4 vCPUs (Intel Xeon).", "Our DFT code, r²SCAN single point (6 atoms, 1,152 k-points): 24 s on 4 vCPUs (Intel Xeon).", "Together these used 9.8 vCPU-minutes."]}}